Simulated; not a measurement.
{"material": "amorphous Ge₁₃Se₇₃Te₁₄", "family": "selector and phase-change alloys", "design": {"base": "Se", "second": "Te", "second_percent": 14, "third": "Ge", "third_percent": 13, "fourth": null, "fourth_percent": 0}, "nominal_atomic_percent": {"Ge": 13.0, "Se": 73.0, "Te": 14.0}, "method": "One cell of this glass, which learned potentials quenched from the melt and DFT then relaxed. One cell's values scatter about the glass's. The melts were cooled under a load, which was chosen to bring six trial glasses near their measured densities. So fast a quench leaves more disorder than a real glass has, and the composition may really crystallise or unmix. VASP then calculated the cells in r²SCAN+rVV10 at one k-point, without spin. A cell counts as relaxed if no force is over 0.15 eV/Å. A learned potential proposes how the ions follow a strain or a field, and directions in which it slides are pinned. That can leave one cell's modulus a fifth too high. The moduli are Voigt's averages, an upper bound. Neighbours are counted within 0.4 Å of the sum of their covalent radii but not across four-membered rings, and their means are over the atoms. The mean bond length averages each kind of bond's median. The formation energy is from the elements' crystals and molecules, whose runs had their own cutoff and k-meshes, with no correction. The electrons' responses are plain r²SCAN's. The spectrum is of independent electrons on a finer mesh, with the empty bands raised by HSE06's shift. Tauc's line is fitted where α is 100,000 to 400,000 per cm. The index is at 1550 nm, from that spectrum alone. The index leaves out the defects' absorption, below the Tauc gap or under 0.25 eV in r²SCAN. A nearly gapless cell's index can be a fifth from the others'.", "check_against_measurements": {"summary": "Against measurements on chalcogenide films and glasses, this method's mean error, and its root-mean-square error in a change, were: density 3% low and 4% (32 cases, and 1 with no value); Young's modulus 14% low and 20% (32 cases); index 7% high and 11% (18 cases); dielectric constant κ 4% high and 24% (8 cases, and 2 with no value); Tauc gap 22% low and 29% (27 cases). Over amorphous materials of all sorts, they were 1% high and 2% for 50 bond lengths, and 1% high and 13% for 53 coordination numbers. Between like materials the Tauc gap did no better than predicting no change. There were too few cases to judge dielectric constant κ. No formation energy or thermal conductivity was compared.", "properties": {"density": {"bar": "met", "least_change_taken_as_resolved": "10%"}, "Young's modulus": {"bar": "missed, with an error in a change of 20%, against a bar of 13% and 44% for predicting no change", "least_change_taken_as_resolved": "22%"}, "refractive index": {"bar": "missed, with an error in a change of 11%, against a bar of 3.5% and 22% for predicting no change", "least_change_taken_as_resolved": "13%"}, "mean bond length": {"bar": "missed, with an error in a change of 2.7% among films, against a bar of 2% and 22% for predicting no change", "least_change_taken_as_resolved": "4%"}, "mean coordination number": {"bar": "missed, with an error in a change of 13% (15% among films), against a bar of 10% and 69% for predicting no change", "least_change_taken_as_resolved": "17%"}}, "failed": {"Tauc gap, between like materials": "an error in a change of 29%, against a bar of 9% and 24% for predicting no change"}}, "atoms_in_the_cell": {"Ge": 13, "Se": 73, "Te": 14}, "density_g_per_cm3": 4.44, "youngs_modulus_gpa": 14.143, "mean_coordination": 2.28, "mean_bond_length_angstrom": 2.429, "formation_energy_ev_per_atom": -0.022, "bulk_modulus_gpa": 12.035, "shear_modulus_gpa": 5.422, "failures": [], "structure_from_the_learned_potential": {"cubic_cell_side_angstrom": 14.637, "positions_angstrom": {"Ge": [[9.706, 14.497, 9.727], [7.356, 11.2, 13.902], [7.066, 4.634, 0.485], [7.011, 1.433, 9.753], [0.812, 13.912, 2.388], [3.682, 11.242, 6.53], [0.78, 1.248, 10.861], [8.078, 11.893, 2.153], [1.584, 13.749, 8.618], [4.081, 1.368, 12.185], [9.923, 1.977, 2.838], [13.328, 5.937, 1.357], [12.458, 0.502, 1.103]], "Se": [[12.925, 3.652, 7.038], [13.952, 7.907, 0.241], [8.581, 5.524, 12.034], [8.875, 1.506, 11.231], [12.279, 5.603, 8.158], [3.759, 14.338, 13.85], [3.65, 9.145, 7.708], [11.201, 11.773, 5.585], [6.576, 9.765, 7.414], [9.002, 1.329, 0.733], [5.831, 7.913, 14.283], [13.058, 12.282, 9.58], [9.578, 8.873, 4.328], [5.932, 11.613, 1.128], [3.697, 13.342, 7.646], [10.709, 6.312, 11.509], [11.514, 10.077, 3.927], [3.537, 6.334, 10.07], [11.389, 6.728, 2.482], [6.592, 6.732, 1.55], [2.828, 6.679, 0.061], [0.908, 1.394, 8.468], [7.025, 7.129, 5.274], [11.145, 5.117, 4.159], [13.846, 4.976, 12.484], [2.19, 4.628, 9.182], [8.227, 6.286, 7.043], [3.965, 2.079, 6.603], [7.923, 9.617, 2.816], [12.798, 9.295, 7.776], [4.928, 0.344, 10.215], [12.263, 2.271, 2.659], [2.945, 10.031, 10.974], [6.658, 3.013, 2.141], [5.512, 4.78, 13.262], [6.122, 11.177, 10.404], [1.829, 11.368, 5.015], [4.877, 1.166, 0.939], [5.166, 5.631, 5.156], [10.936, 0.825, 13.992], [13.386, 11.353, 13.436], [7.91, 14.545, 8.146], [9.115, 4.246, 13.982], [1.462, 3.704, 2.02], [7.655, 13.778, 3.587], [1.604, 11.781, 1.581], [7.697, 8.907, 13.278], [6.781, 3.607, 8.81], [9.978, 12.469, 10.88], [4.43, 14.52, 2.818], [9.06, 4.086, 3.592], [13.609, 13.447, 3.815], [0.119, 0.561, 0.469], [2.216, 2.82, 11.98], [9.37, 12.127, 0.157], [13.281, 1.326, 11.754], [9.529, 0.215, 4.468], [10.703, 10.318, 7.332], [1.824, 13.701, 11.008], [6.408, 12.588, 12.2], [12.13, 12.976, 2.049], [1.252, 8.772, 7.618], [5.902, 11.36, 5.749], [4.196, 8.909, 2.9], [6.066, 2.535, 12.788], [13.121, 4.059, 14.555], [0.002, 12.177, 7.847], [2.677, 3.563, 5.34], [2.914, 10.452, 13.274], [0.047, 5.141, 3.2], [2.344, 0.373, 3.815], [11.666, 0.324, 8.457], [0.991, 9.179, 5.241]], "Te": [[12.063, 3.816, 11.146], [12.51, 7.305, 6.2], [3.18, 7.036, 4.092], [1.418, 5.314, 6.851], [6.397, 2.76, 6.459], [3.642, 4.99, 1.755], [1.152, 12.352, 13.752], [10.804, 2.19, 6.907], [9.572, 8.743, 10.062], [1.583, 8.404, 1.507], [1.547, 7.92, 10.669], [7.361, 7.34, 9.272], [13.333, 10.218, 11.156], [8.338, 11.229, 9.057]]}}, "structure_relaxed_by_dft": {"cubic_cell_side_angstrom": 14.702, "positions_angstrom": {"Ge": [[9.614, 14.275, 9.554], [7.222, 11.065, 13.45], [6.81, 5.01, 0.5], [7.171, 1.48, 9.523], [0.992, 14.102, 2.494], [3.78, 11.43, 6.558], [1.26, 1.24, 11.138], [8.245, 11.696, 1.649], [1.843, 13.963, 8.727], [4.545, 1.351, 12.363], [9.973, 1.609, 2.781], [12.953, 6.128, 1.641], [12.667, 0.476, 1.076]], "Se": [[12.569, 3.265, 7.161], [13.386, 8.212, 0.576], [9.212, 4.669, 12.354], [9.049, 1.401, 10.991], [11.434, 5.035, 8.222], [4.497, 14.283, 13.933], [3.736, 9.413, 7.839], [12.466, 11.375, 6.154], [6.726, 9.75, 6.948], [9.331, 0.531, 0.718], [5.402, 7.989, 13.924], [13.434, 13.076, 10.026], [9.538, 9.784, 4.794], [6.036, 11.297, 0.821], [3.847, 13.606, 7.527], [10.592, 6.318, 11.464], [11.95, 9.733, 4.618], [1.994, 5.991, 10.888], [10.969, 6.625, 2.87], [6.179, 7.188, 1.297], [2.205, 6.987, 14.528], [1.165, 1.551, 8.777], [7.014, 7.187, 4.77], [10.915, 4.769, 4.31], [14.19, 5.106, 13.001], [0.759, 5.327, 9.019], [8.126, 6.162, 6.543], [3.794, 2.209, 6.722], [8.838, 9.564, 2.613], [13.144, 8.354, 8.221], [5.07, 0.558, 10.194], [12.288, 2.103, 2.768], [3.145, 9.996, 11.301], [6.013, 3.621, 2.258], [5.57, 4.848, 13.155], [6.191, 11.125, 9.872], [1.742, 11.558, 5.275], [5.007, 1.411, 1.087], [5.056, 5.836, 4.899], [11.178, 1.04, 14.029], [13.863, 11.738, 13.695], [7.798, 14.459, 8.002], [9.148, 4.692, 0.018], [1.051, 3.935, 2.096], [7.711, 13.561, 3.057], [2.031, 12.09, 1.725], [7.302, 8.742, 12.772], [6.981, 3.546, 8.34], [9.842, 12.247, 10.69], [4.54, 0.196, 3.032], [8.93, 3.677, 3.531], [13.766, 13.481, 3.777], [0.312, 0.673, 0.571], [2.591, 2.735, 12.419], [9.341, 11.904, 14.231], [13.735, 1.352, 11.986], [9.495, 14.524, 4.333], [11.82, 10.269, 8.189], [2.25, 13.747, 11.093], [6.325, 12.492, 11.725], [12.391, 12.96, 1.959], [1.339, 9.083, 7.815], [5.901, 11.473, 5.509], [4.076, 9.182, 2.894], [6.431, 2.627, 13.063], [12.686, 4.395, 0.046], [0.062, 12.493, 8.172], [2.444, 3.904, 5.735], [3.22, 10.512, 13.574], [14.467, 5.402, 3.38], [2.384, 0.637, 3.952], [11.54, 14.541, 8.151], [1.023, 9.327, 5.463]], "Te": [[13.112, 3.707, 11.211], [11.849, 6.913, 6.519], [3.086, 7.203, 3.833], [2.403, 6.013, 7.141], [6.224, 2.502, 6.155], [3.197, 5.146, 1.338], [1.699, 12.643, 13.939], [10.604, 1.707, 6.674], [9.452, 8.353, 10.075], [1.058, 8.653, 1.403], [1.096, 8.451, 11.12], [7.361, 7.104, 8.846], [13.466, 10.88, 11.371], [8.504, 11.041, 8.65]]}}, "run_times": ["melt and quench on a learned NEP in LAMMPS, and an anneal on PET-MAD-S 1.6, 6 runs (100 atoms): 1,219 to 1,499 s each on 4 vCPUs (AMD EPYC).", "r²SCAN+rVV10 relaxation in VASP, 6 runs (100 atoms): 1,253 to 3,045 s each on 16 vCPUs (AMD EPYC, Intel Xeon).", "r²SCAN response to a field in VASP, with no result: 108 s on 16 vCPUs (AMD EPYC).", "r²SCAN+rVV10 elastic constants in VASP, 6 runs (100 atoms): 961 to 1,329 s each on 16 vCPUs (AMD EPYC, Intel Xeon).", "HSE06 levels in VASP, 4 runs (100 atoms): 209 to 240 s each on 16 vCPUs (AMD EPYC).", "r²SCAN optical spectrum in VASP, 4 runs (100 atoms): 510 to 872 s each on 16 vCPUs (AMD EPYC, Intel Xeon).", "r²SCAN response to a field in VASP, 3 runs (100 atoms): 2,531 to 3,423 s each on 16 vCPUs (AMD EPYC).", "r²SCAN+rVV10 force constants in VASP, 3 runs (100 atoms): 779 to 1,189 s each on 16 vCPUs (AMD EPYC)."]}